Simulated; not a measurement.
{"formula": "Ti4CN3", "space_group": "Pm-3m", "property": "dilute substitutional solute", "of": {"solute": "Te"}, "method": {"name": "r²SCAN supercell, relaxed in a fixed cell and corrected for its strain", "program": "dft", "known_error": "In pure non-magnetic metals, plain r²SCAN missed 22 measured heats of solution by 0.13 eV on average and up to 0.5, 32 changes of volume by 0.6 Å³ and up to 3.8, with transition metals' the worst, and 18 bindings with a vacancy by 0.07 eV and up to 0.2, and all three heats at saturation were 0.3 to 0.7 eV too high; no compound was checked."}, "notes": ["One atom of Te took the place of one of N or C or Ti in a supercell of 72 atoms that repeats every 9.5 Å, and the atoms were relaxed in the fixed cell. Each of four unlike sites was calculated.", "No site between the atoms was calculated. Each relaxation kept its starting symmetry, so a lower form with less would have been missed. Zero-point motion and the entropy of vibrations are left out.", "An element's sites are numbered in the order in which the structure lists them."], "caution": "Some of these results are doubtful; see the notes after them.", "values": {"replaces": "N", "heat_of_solution_from_its_element_eV": 6.72, "chemical_potential_of_the_replaced_atom_for_that_heat_from_its_element_eV": -2.98, "replaces_at_saturation": "Ti", "site_at_saturation": ["Ti", "3c", 0, 0.5, 0.5], "heat_of_solution_at_saturation_eV": 7.46, "change_of_volume_Å3_per_solute_atom": 22.9}, "structure": {"cell": {"a": 4.254}, "sites": [["Ti", "1a", 0, 0, 0], ["Ti", "3c", 0, 0.5, 0.5], ["C", "1b", 0.5, 0.5, 0.5], ["N", "3d", 0.5, 0, 0]], "relaxed_in": "r²SCAN", "starting_structure": "an ordered model of a disordered alloy, made by putting other elements into a structure from the Materials Project or the Crystallography Open Database and relaxing it with the learned potential PET-OMat"}, "ground_state": {"method": "r²SCAN", "program": "dft", "energy_above_hull_meV_per_atom": 5, "magnetic_order": "none"}, "notes_on_the_results": {"notes": ["Its heat of solution on N is 6.72 eV, counted from trigonal Te (space group P3_121). That is for the growth of the host that favours the solute most, with a chemical potential, counted from the element at 0 K, of −2.98 eV for N, in equilibrium with solid Ti₆CN₅ from Alexandria and solid Ti₆C₃N₂ (structure by analogy). It would be 7.28 eV on C, 7.28 eV on Ti2 and 7.51 eV on Ti1, in the growth that favours each. So those differences aren't site preferences. In a growth in which the host is poorest in N, the Te prefers the site of N to that of C by 0.56 eV. In a growth in which the host is poorest in C, the Te prefers the site of N to that of C by 0.56 eV. In a growth in which the host is poorest in Ti, the Te prefers the site of Ti2 to that of N by 0.64 eV. At saturation the heat on Ti2 is 7.46 eV, with chemical potentials, counted from the elements at 0 K, of −0.17 eV for Te and −2.13 eV for Ti, in equilibrium with elemental C, solid Ti₆CN₅ from Alexandria and solid TiTe₂ from the Materials Project. That heat depends on how stable solid Ti₆CN₅ really is, for which only a predicted structure was used. The higher that is, the less dissolves.", "Relaxing moves the nearest atoms: 6 Ti by 0.31 Å outwards on average. By the cell's stress and the host's bulk modulus, each atom of Te would swell the crystal by 22.9 Å³, or 238% of a mean atom's volume. For the fixed cell's strain, 0.44 eV has been taken off its energy there. For so large a misfit, larger cells changed the heats by up to 0.2 eV in our tests. No moment was put on the solute."]}, "run_times": {"this_property": ["Choice of a supercell: 2 s on 16 vCPUs (AMD EPYC).", "r²SCAN single point, 11 runs: from 22 s (8 atoms, 1,944 k-points) to 2.9 min (72 atoms, 6×6×6 k-mesh) on 16 vCPUs (AMD EPYC), summing to 12 min.", "r²SCAN relaxation in a fixed cell, 8 runs (72 atoms, 3×3×3 k-mesh): from 23 s (4 steps) to 58 s (7 steps) on 16 vCPUs (AMD EPYC), summing to 4.8 min.", "Together these used 4.6 vCPU-hours.", "Its runs, timed or not, include those on the perfect crystal, but not any shared ones behind its elements' energies and its competing phases."]}}